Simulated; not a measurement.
{"formula": "Tb6RhBr10", "space_group": "P-1", "property": "magnetic ground state among collinear orders", "method": {"name": "r²SCAN+rVV10", "program": "our DFT code", "known_error": "On insulators without a U in our tests, it told rightly whether a magnet has a net moment or is an antiferromagnet in 124 of 135, missed measured ordered moments by 0.4 μB on average, and gave an order to 9 of 22 that really have none. Its competing phases and elements may have used one too. Put on one zero, their energies agreed within 0.13 meV per atom in nine of ten, but about one magnetic run in fifty ended in another state."}, "notes": ["The moments are spins alone, and a site's is that within a sphere whose radius is about 0.4 of its atom's shortest bond.", "A label such as Tb1 counts that element's sites, in the structure's order.", "Tb is calculated as trivalent, with its 4f electrons held in the core, so their moment and levels are left out. Its PAW file is pslibrary's, regenerated with an added f projector that was set by agreement with VASP."], "caution": "Some of these results are doubtful; see the notes after them.", "values": {"magnetic_order_without_4f_moments": "ferromagnetic", "kind_of_order_is_decided_in_this_method": false, "net_moment_without_4f_moments_μB_per_formula_unit": 1.0, "magnetisation_without_4f_moments_T": 0.022, "site_moments_without_4f_moments_μB": {"Tb1": 0.05, "Tb2": 0.05, "Tb3": 0.04, "Rh": -0.06}, "list_of_orders": [{"order": "parallel spins", "energy_meV_per_magnetic_atom": 0}, {"order": "no moments", "energy_meV_per_magnetic_atom": 12.9}]}, "structure": {"cell": {"a": 7.252, "b": 8.997, "c": 9.107, "alpha": 108.92, "beta": 97.31, "gamma": 106.16}, "sites": [["Tb", "2i", 0.0263, 0.7013, 0.9079], ["Tb", "2i", 0.1248, 0.0439, 0.7459], ["Tb", "2i", 0.3749, 0.144, 0.1848], ["Rh", "1a", 0, 0, 0], ["Br", "2i", 0.0897, 0.3719, 0.821], ["Br", "2i", 0.1978, 0.7291, 0.639], ["Br", "2i", 0.2677, 0.0877, 0.4642], ["Br", "2i", 0.3676, 0.47, 0.2782], ["Br", "2i", 0.4483, 0.817, 0.0874]], "relaxed_in": "r²SCAN+rVV10", "starting_structure": "a calculated one from the Materials Project"}, "ground_state": {"method": "r²SCAN+rVV10", "program": "our DFT code", "energy_above_hull_meV_per_atom": 0}, "notes_on_the_results": {"notes": ["By their coarse meshes of k-points, the list's energies can be several meV off.", "The magnetic order is undecided, since no order with opposed spins was tried. The values are for parallel spins. The pairs that Br bridges at over 140° are Tb–Br–Tb at 5.89 Å (174 to 176°) and 5.97 Å (175°), all parallel.", "This is the lowest state found from two collinear starts. The list's distances and energies, per Tb or Rh atom, are from rougher runs with fewer k-points, on the structure relaxed from parallel spins. With the two compared states relaxed and with the full k-points, the best other state lies 11.3 meV per Tb or Rh atom higher.", "In r²SCAN+rVV10, a gap as narrow as this crystal's is often half the real one, or less."]}}